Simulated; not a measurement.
{"material": "amorphous Ge₄₉Sb₇Se₂₂Te₂₂", "family": "selector and phase-change alloys", "design": {"base": "Ge", "second": "Te", "second_percent": 22, "third": "Se", "third_percent": 22, "fourth": "Sb", "fourth_percent": 7}, "nominal_atomic_percent": {"Ge": 49.0, "Sb": 7.0, "Se": 22.0, "Te": 22.0}, "method": "A learned potential (a NEP) cooled 6 melts of about 100 atoms (starting temperature 1200 K) at 0.7 K/ps, under 0.3 GPa, and another, PET-MAD, annealed them. r²SCAN+rVV10 then relaxed each glass's atoms and volume at 0 K. The melts were cooled under a load, which was chosen to bring six trial glasses near their measured densities. So fast a quench leaves more disorder than a real glass has, and the composition may really crystallise or unmix. VASP then calculated the cells in r²SCAN+rVV10 at one k-point, without spin. A cell counts as relaxed if no force is over 0.15 eV/Å. A learned potential proposes how the ions follow a strain or a field, and directions in which it slides are pinned. That can leave one cell's modulus a fifth too high. The moduli are Voigt's averages, an upper bound. Neighbours are counted within 0.4 Å of the sum of their covalent radii but not across four-membered rings, and their means are over the atoms. The mean bond length averages each kind of bond's median. The formation energy is from the elements' crystals and molecules, whose runs had their own cutoff and k-meshes, with no correction. The electrons' responses are plain r²SCAN's. The spectrum is of independent electrons on a finer mesh, with the empty bands raised by HSE06's shift. Tauc's line is fitted where α is 100,000 to 400,000 per cm. The index is at 1550 nm, from that spectrum alone. The index leaves out the defects' absorption, below the Tauc gap or under 0.25 eV in r²SCAN. A nearly gapless cell's index can be a fifth from the others'.", "check_against_measurements": {"summary": "Against measurements on chalcogenide films and glasses, this method's mean error, and its root-mean-square error in a change, were: density 3% low and 4% (32 cases, and 1 with no value); Young's modulus 14% low and 20% (32 cases); index 7% high and 11% (18 cases); dielectric constant κ 4% high and 24% (8 cases, and 2 with no value); Tauc gap 22% low and 29% (27 cases). Over amorphous materials of all sorts, they were 1% high and 2% for 50 bond lengths, and 1% high and 13% for 53 coordination numbers. Between like materials the Tauc gap did no better than predicting no change. There were too few cases to judge dielectric constant κ. No formation energy or thermal conductivity was compared.", "properties": {"density": {"bar": "met", "least_change_taken_as_resolved": "10%"}, "Young's modulus": {"bar": "missed, with an error in a change of 20%, against a bar of 13% and 44% for predicting no change", "least_change_taken_as_resolved": "22%"}, "refractive index": {"bar": "missed, with an error in a change of 11%, against a bar of 3.5% and 22% for predicting no change", "least_change_taken_as_resolved": "13%"}, "mean bond length": {"bar": "missed, with an error in a change of 2.7% among films, against a bar of 2% and 22% for predicting no change", "least_change_taken_as_resolved": "4%"}, "mean coordination number": {"bar": "missed, with an error in a change of 13% (15% among films), against a bar of 10% and 69% for predicting no change", "least_change_taken_as_resolved": "17%"}}, "failed": {"Tauc gap, between like materials": "an error in a change of 29%, against a bar of 9% and 24% for predicting no change"}}, "remarks": ["Tauc's line is fitted to the cells' mean r²SCAN spectrum of independent electrons, raised by that much, where α is 100,000 to 400,000 cm⁻¹."], "caution": "Some of these results are doubtful; see the notes after them.", "density_g_per_cm3": {"mean": 5.227, "standard_error": 0.027, "cells": 6}, "youngs_modulus_gpa": {"mean": 32.807, "standard_error": 0.753, "cells": 6}, "refractive_index": {"mean": 4.295, "standard_error": 0.033, "cells": 4}, "static_dielectric_constant": {"mean": 23.84, "standard_error": 3.055, "cells": 2}, "tauc_gap_ev": {"mean": 0.605, "standard_error": 0.031, "cells": 4}, "mean_coordination": {"mean": 3.08, "standard_error": 0.016, "cells": 6}, "mean_bond_length_angstrom": {"mean": 2.585, "standard_error": 0.008, "cells": 6}, "formation_energy_ev_per_atom": {"mean": 0.001, "standard_error": 0.002, "cells": 6}, "reuss_lower_bound_on_youngs_modulus_gpa": 30.866, "neighbours": {"Ge": {"Ge": {"number": 1.442, "median_distance_angstrom": 2.519}, "Sb": {"number": 0.241, "median_distance_angstrom": 2.7}, "Se": {"number": 1.024, "median_distance_angstrom": 2.464}, "Te": {"number": 0.966, "median_distance_angstrom": 2.685}}, "Sb": {"Ge": {"number": 1.69, "median_distance_angstrom": 2.7}, "Sb": {"number": 0.286, "median_distance_angstrom": 2.903}, "Se": {"number": 0.357, "median_distance_angstrom": 2.691}, "Te": {"number": 0.833, "median_distance_angstrom": 2.868}}, "Se": {"Ge": {"number": 2.28, "median_distance_angstrom": 2.464}, "Sb": {"number": 0.114, "median_distance_angstrom": 2.691}}, "Te": {"Ge": {"number": 2.152, "median_distance_angstrom": 2.685}, "Sb": {"number": 0.265, "median_distance_angstrom": 2.868}}}, "spectrum": {"note": "Near and below the gap it includes the defect states that so fast a quench leaves.", "photon_energy_ev": [0.1, 0.6, 1.1, 1.6, 2.1, 2.6, 3.1, 3.6], "epsilon_2": [0.0, 5.459, 6.511, 9.911, 12.342, 13.956, 14.541, 14.621]}, "notes_on_the_results": {"remarks": ["Cell 1 gave no response to a field. Its ε∞ was very uneven or far too large, as a level in the gap can make it, and is left out.", "Cell 2 gave no response to a field. Its gap in r²SCAN is under 0.25 eV, which is too narrow for a finite field.", "Cell 4's response to a field is kept, but is doubtful. Its gap in r²SCAN is under 0.25 eV on the spectrum's finer mesh, and defect levels often inflate such a cell's ε∞, which here is 14.7.", "Where a cell's gap on that mesh is over 0.25 eV, ε∞ is 15.3.", "HSE06's highest filled and lowest empty levels at Γ, which may be a defect's, lie 0.67, 0.63, 0.70, 0.66 eV apart in the cells. It puts the six levels on each side of the gap 0.29 eV further apart, on average, than r²SCAN does.", "The cells' own indices are 4.258, 4.393, 4.285, 4.267, and those cells' mean density is 5.215 g/cm³.", "These cells' mean spectrum absorbs at the index's wavelength (α is about 50,000 cm⁻¹), so that figure is the real part."]}, "run_times": ["melt and quench on a learned NEP in LAMMPS, and an anneal on PET-MAD-S 1.6, 6 runs (99 to 101 atoms): 691 to 1,623 s each on 4 vCPUs (AMD EPYC, Intel Xeon).", "r²SCAN+rVV10 relaxation in VASP, 6 runs (99 to 101 atoms): 307 to 1,176 s each on 16 vCPUs (AMD EPYC, Intel Xeon).", "r²SCAN response to a field in VASP, 3 runs (99 to 101 atoms): 3,319 to 5,320 s each on 16 vCPUs (AMD EPYC).", "r²SCAN+rVV10 force constants in VASP, 3 runs (99 to 101 atoms): 581 to 752 s each on 16 vCPUs (AMD EPYC).", "r²SCAN+rVV10 elastic constants in VASP, 6 runs (99 to 101 atoms): 579 to 1,369 s each on 16 vCPUs (AMD EPYC, Intel Xeon).", "HSE06 levels in VASP, 4 runs (99 to 101 atoms): 213 to 296 s each on 16 vCPUs (AMD EPYC, Intel Xeon).", "r²SCAN optical spectrum in VASP, 4 runs (99 to 101 atoms): 375 to 764 s each on 16 vCPUs (AMD EPYC, Intel Xeon).", "r²SCAN response to a field in VASP, with no result: 96 s on 16 vCPUs (AMD EPYC)."]}